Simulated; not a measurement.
{"material": "amorphous Ge₃₃Se₆₇", "family": "infrared chalcogenide glasses", "design": {"base": "Se", "second": "Ge", "second_percent": 33, "third": null, "third_percent": 0, "fourth": null, "fourth_percent": 0}, "nominal_atomic_percent": {"Ge": 33.0, "Se": 67.0}, "method": "One cell of this glass, which learned potentials quenched from the melt and DFT then relaxed. One cell's values scatter about the glass's. The melts were cooled under a load, which was chosen to bring six trial glasses near their measured densities. So fast a quench leaves more disorder than a real glass has, and the composition may really crystallise or unmix. VASP then calculated the cells in r²SCAN+rVV10 at one k-point, without spin. A cell counts as relaxed if no force is over 0.15 eV/Å. A learned potential proposes how the ions follow a strain or a field, and directions in which it slides are pinned. That can leave one cell's modulus a fifth too high. The moduli are Voigt's averages, an upper bound. Neighbours are counted within 0.4 Å of the sum of their covalent radii but not across four-membered rings, and their means are over the atoms. The mean bond length averages each kind of bond's median. The formation energy is from the elements' crystals and molecules, whose runs had their own cutoff and k-meshes, with no correction. The electrons' responses are plain r²SCAN's. The spectrum is of independent electrons on a finer mesh, with the empty bands raised by HSE06's shift. Tauc's line is fitted where α is 100,000 to 400,000 per cm. The index is at 1550 nm, from that spectrum alone. The index leaves out the defects' absorption, below the Tauc gap or under 0.25 eV in r²SCAN. A nearly gapless cell's index can be a fifth from the others'.", "check_against_measurements": {"summary": "Against measurements on chalcogenide films and glasses, this method's mean error, and its root-mean-square error in a change, were: density 3% low and 4% (32 cases, and 1 with no value); Young's modulus 14% low and 20% (32 cases); index 7% high and 11% (18 cases); dielectric constant κ 4% high and 24% (8 cases, and 2 with no value); Tauc gap 22% low and 29% (27 cases). Over amorphous materials of all sorts, they were 1% high and 2% for 50 bond lengths, and 1% high and 13% for 53 coordination numbers. Between like materials the Tauc gap did no better than predicting no change. There were too few cases to judge dielectric constant κ. No formation energy or thermal conductivity was compared.", "properties": {"density": {"bar": "met", "least_change_taken_as_resolved": "10%"}, "Young's modulus": {"bar": "missed, with an error in a change of 20%, against a bar of 13% and 44% for predicting no change", "least_change_taken_as_resolved": "22%"}, "refractive index": {"bar": "missed, with an error in a change of 11%, against a bar of 3.5% and 22% for predicting no change", "least_change_taken_as_resolved": "13%"}, "mean bond length": {"bar": "missed, with an error in a change of 2.7% among films, against a bar of 2% and 22% for predicting no change", "least_change_taken_as_resolved": "4%"}, "mean coordination number": {"bar": "missed, with an error in a change of 13% (15% among films), against a bar of 10% and 69% for predicting no change", "least_change_taken_as_resolved": "17%"}}, "failed": {"Tauc gap, between like materials": "an error in a change of 29%, against a bar of 9% and 24% for predicting no change"}}, "atoms_in_the_cell": {"Ge": 33, "Se": 67}, "density_g_per_cm3": 3.933, "youngs_modulus_gpa": 11.896, "mean_coordination": 2.66, "mean_bond_length_angstrom": 2.377, "formation_energy_ev_per_atom": -0.203, "static_dielectric_constant": 7.329, "refractive_index": 2.36, "tauc_gap_ev": 1.336, "bulk_modulus_gpa": 10.018, "shear_modulus_gpa": 4.568, "electronic_dielectric_constant": 5.415, "hse06_gap_between_levels_at_gamma_ev": 2.018, "failures": [], "structure_from_the_learned_potential": {"cubic_cell_side_angstrom": 14.756, "positions_angstrom": {"Ge": [[14.154, 1.747, 8.742], [10.022, 11.857, 5.766], [14.308, 3.397, 5.433], [8.222, 5.384, 8.505], [11.289, 7.632, 3.756], [14.666, 10.619, 11.319], [6.968, 12.407, 4.554], [12.624, 13.287, 1.797], [9.573, 5.779, 11.78], [8.021, 10.833, 11.875], [8.244, 2.546, 10.85], [2.611, 11.225, 7.116], [11.523, 1.633, 10.826], [8.45, 7.043, 2.755], [5.187, 11.571, 1.684], [2.62, 7.814, 0.389], [2.852, 2.253, 14.689], [5.741, 5.195, 4.024], [7.469, 8.433, 10.108], [12.427, 1.162, 3.34], [9.56, 0.21, 5.429], [14.537, 6.346, 6.333], [8.435, 7.771, 13.936], [7.355, 3.198, 5.616], [3.179, 12.828, 4.531], [12.673, 11.734, 14.059], [13.935, 14.205, 11.784], [1.477, 5.445, 13.678], [0.693, 8.81, 8.961], [4.637, 12.448, 9.986], [6.567, 14.17, 11.431], [4.185, 0.319, 1.912], [1.239, 2.683, 11.607]], "Se": [[13.133, 14.447, 9.53], [6.321, 13.833, 9.082], [3.705, 6.277, 13.683], [13.975, 10.696, 9.031], [9.751, 9.007, 2.525], [3.681, 0.363, 4.237], [10.239, 5.571, 3.253], [10.652, 7.066, 13.434], [10.644, 13.733, 7.119], [14.494, 12.458, 0.621], [6.791, 1.52, 12.42], [13.116, 13.742, 4.057], [12.627, 4.983, 6.005], [0.918, 12.63, 12.119], [9.163, 4.432, 6.596], [14.714, 8.333, 5.0], [3.815, 5.346, 2.624], [0.351, 7.251, 14.693], [6.783, 10.521, 2.985], [3.35, 7.68, 2.655], [7.371, 0.872, 6.094], [5.254, 4.152, 6.139], [1.127, 3.741, 0.528], [4.795, 2.529, 1.274], [13.587, 7.593, 3.094], [11.966, 10.46, 5.686], [7.275, 6.764, 11.988], [6.814, 7.252, 4.47], [6.748, 4.078, 9.808], [14.331, 6.772, 8.66], [8.507, 13.082, 12.231], [9.452, 9.669, 10.379], [2.271, 0.039, 0.536], [11.88, 13.528, 12.711], [1.459, 4.737, 5.8], [5.872, 10.095, 10.913], [2.675, 10.049, 14.376], [14.118, 2.787, 3.161], [10.683, 2.123, 4.651], [6.042, 13.769, 1.28], [14.327, 1.258, 6.441], [8.013, 10.864, 6.283], [12.94, 9.807, 12.751], [0.465, 4.931, 11.62], [4.528, 13.238, 12.198], [9.441, 13.194, 3.771], [1.643, 1.887, 9.438], [1.126, 12.352, 5.67], [9.444, 1.23, 9.409], [9.675, 3.563, 12.504], [7.212, 6.544, 0.764], [2.941, 11.617, 2.522], [3.453, 2.561, 12.425], [11.056, 11.658, 1.041], [4.668, 11.858, 6.138], [7.342, 3.587, 3.27], [12.681, 3.386, 9.433], [1.542, 8.912, 11.173], [11.848, 0.673, 1.115], [6.946, 7.39, 8.082], [2.394, 8.873, 7.303], [5.016, 10.225, 14.464], [2.428, 12.245, 9.24], [10.257, 6.11, 9.561], [14.409, 1.459, 12.921], [8.265, 10.117, 14.133], [11.061, 8.324, 6.039]]}}, "structure_relaxed_by_dft": {"cubic_cell_side_angstrom": 14.807, "positions_angstrom": {"Ge": [[14.326, 1.822, 8.77], [10.05, 11.79, 5.711], [14.38, 3.476, 5.434], [8.192, 5.22, 8.553], [11.407, 7.679, 3.757], [14.72, 10.688, 11.359], [7.003, 12.197, 4.508], [12.581, 13.318, 1.796], [9.626, 5.738, 11.767], [7.499, 10.739, 11.561], [8.553, 2.399, 11.041], [2.742, 11.571, 7.268], [11.749, 1.649, 10.874], [8.562, 7.093, 2.752], [5.121, 11.581, 1.623], [2.516, 7.9, 0.484], [2.987, 2.308, 14.714], [5.878, 5.19, 3.953], [6.599, 8.035, 10.295], [12.459, 1.121, 3.411], [9.569, 0.123, 5.466], [14.714, 6.448, 6.341], [8.228, 7.66, 13.83], [7.445, 3.124, 5.551], [3.289, 12.997, 4.564], [12.704, 11.844, 14.048], [14.076, 14.294, 11.819], [1.498, 5.486, 13.764], [0.851, 8.954, 8.985], [4.522, 12.793, 10.292], [6.567, 14.349, 11.664], [4.286, 0.347, 1.878], [1.382, 2.749, 11.648]], "Se": [[13.376, 14.525, 9.528], [6.136, 14.27, 9.322], [3.672, 6.458, 13.783], [14.034, 10.711, 9.068], [9.875, 9.052, 2.503], [3.769, 0.472, 4.193], [10.347, 5.604, 3.304], [10.533, 7.18, 13.399], [10.579, 13.626, 7.155], [14.484, 12.491, 0.672], [7.262, 1.474, 12.801], [13.119, 13.719, 4.071], [12.764, 5.113, 6.072], [0.915, 12.656, 12.269], [9.229, 4.212, 6.697], [0.018, 8.471, 5.07], [3.884, 5.392, 2.628], [0.266, 7.188, 0.025], [6.696, 10.407, 2.869], [3.371, 7.709, 2.72], [7.367, 0.796, 6.016], [5.3, 4.019, 5.973], [1.221, 3.735, 0.534], [4.944, 2.547, 1.23], [13.742, 7.695, 3.155], [12.052, 10.494, 5.646], [7.275, 6.182, 12.135], [6.957, 7.217, 4.519], [6.945, 3.77, 9.972], [14.748, 6.805, 8.685], [8.345, 12.858, 12.162], [8.744, 9.302, 10.211], [2.341, 0.107, 0.531], [11.98, 13.712, 12.746], [1.505, 4.822, 5.624], [5.248, 10.536, 10.628], [2.385, 10.152, 14.572], [14.126, 2.774, 3.187], [10.774, 2.049, 4.799], [6.091, 13.752, 1.298], [14.504, 1.343, 6.463], [8.106, 10.626, 6.132], [12.951, 9.904, 12.75], [0.524, 4.966, 11.69], [4.417, 13.756, 12.46], [9.456, 13.19, 3.771], [1.769, 2.003, 9.46], [1.24, 12.582, 5.727], [9.683, 1.011, 9.585], [10.167, 3.529, 12.453], [7.251, 6.53, 0.856], [2.936, 11.727, 2.598], [3.606, 2.748, 12.478], [11.002, 11.756, 0.902], [4.81, 12.139, 6.212], [7.538, 3.595, 3.215], [12.803, 3.429, 9.434], [1.596, 9.03, 11.241], [11.855, 0.696, 1.174], [6.607, 6.873, 8.137], [2.572, 9.194, 7.384], [4.738, 10.344, 14.403], [2.383, 12.726, 9.287], [10.217, 6.095, 9.519], [14.654, 1.465, 12.985], [7.803, 9.992, 13.876], [11.181, 8.356, 6.043]]}}, "run_times": ["melt and quench on a learned NEP in LAMMPS, and an anneal on PET-MAD-S 1.6, 6 runs (100 atoms): 841 to 911 s each on 4 vCPUs (AMD EPYC).", "r²SCAN+rVV10 relaxation in VASP, 6 runs (100 atoms): 719 to 3,227 s each on 16 vCPUs (AMD EPYC, Intel Xeon).", "r²SCAN response to a field in VASP, 4 runs (100 atoms): 1,392 to 2,460 s each on 16 vCPUs (AMD EPYC).", "r²SCAN+rVV10 force constants in VASP, 4 runs (100 atoms): 354 to 859 s each on 16 vCPUs (AMD EPYC, Intel Xeon).", "r²SCAN+rVV10 elastic constants in VASP, 6 runs (100 atoms): 725 to 1,510 s each on 16 vCPUs (AMD EPYC, Intel Xeon).", "HSE06 levels in VASP, 4 runs (100 atoms): 120 to 255 s each on 16 vCPUs (AMD EPYC).", "r²SCAN optical spectrum in VASP, 4 runs (100 atoms): 504 to 810 s each on 16 vCPUs (AMD EPYC, Intel Xeon)."]}